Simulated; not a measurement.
{"formula": "Ca3Co4O9", "space_group": "P1", "property": "effective masses", "method": {"name": "r²SCAN+U without spin–orbit coupling or phonons, as the bare bands' conductivity masses, averaged over each edge's carriers at 300 K", "program": "The DFT code and BoltzTraP2 26.3.1"}, "notes": ["A carrier's mass is the harmonic mean over directions.", "The distance to the next band is the least at one k-point, among the states within 0.1 eV of the edge.", "A density-of-states mass is that of one band with both spins which would hold as many carriers.", "The moments are held in their order, which a real crystal may have lost at 300 K. Another order, even of nearly the same energy, can halve or double a heavy mass.", "Values are capped at 50 mₑ. A heavier mass is only rough, and the interpolation's noise can make it far too light.", "These masses can depend strongly on the U, and with the same U two codes differed by a quarter in one of our tests. Real carriers in such a crystal may hop as small polarons, which are left out.", "Coordinates of k are in the reciprocal axes of the conventional cell.", "The remaining notes are on the crystal's structure and ground state.", "In our tests on oxides, the gap in r²SCAN with a U missed measured ones by 0.5 eV on average, and was about as often too wide as too narrow.", "r²SCAN+U can choose the wrong magnetic order, or give one to a crystal that really has none.", "With a U, an order of the d orbitals can distort a crystal far more than it really does."], "caution": "Some of these results are doubtful; see the notes after them.", "structure": {"cell": {"a": 5.292, "b": 10.953, "c": 11.038, "alpha": 81.24, "beta": 89.99, "gamma": 89.58}, "sites": [["Ca", "1a", 0, 0, 0], ["Ca", "1a", 0.0001, 0.578, 0.5774], ["Ca", "1a", 0.002, 0.8403, 0.3184], ["Ca", "1a", 0.0207, 0.1634, 0.4193], ["Ca", "1a", 0.0237, 0.6772, 0.8967], ["Ca", "1a", 0.0517, 0.3271, 0.0493], ["Ca", "1a", 0.0538, 0.5158, 0.2655], ["Ca", "1a", 0.9584, 0.9201, 0.6586], ["Ca", "1a", 0.9989, 0.2606, 0.7405], ["Co", "1a", 0.4696, 0.1152, 0.6447], ["Co", "1a", 0.471, 0.7243, 0.6724], ["Co", "1a", 0.4728, 0.9033, 0.8702], ["Co", "1a", 0.4729, 0.936, 0.4467], ["Co", "1a", 0.4896, 0.1905, 0.916], ["Co", "1a", 0.4911, 0.6496, 0.4001], ["Co", "1a", 0.5224, 0.066, 0.1894], ["Co", "1a", 0.5241, 0.7857, 0.1306], ["Co", "1a", 0.529, 0.4635, 0.797], ["Co", "1a", 0.5298, 0.3775, 0.5253], ["Co", "1a", 0.5744, 0.3163, 0.2671], ["Co", "1a", 0.5748, 0.5428, 0.0491], ["O", "1a", 0.2415, 0.311, 0.2713], ["O", "1a", 0.245, 0.5254, 0.0464], ["O", "1a", 0.2891, 0.9953, 0.3097], ["O", "1a", 0.2896, 0.8431, 0.0078], ["O", "1a", 0.2918, 0.0223, 0.5539], ["O", "1a", 0.2926, 0.8176, 0.7643], ["O", "1a", 0.2952, 0.2671, 0.5907], ["O", "1a", 0.2951, 0.5747, 0.7284], ["O", "1a", 0.313, 0.3308, 0.866], ["O", "1a", 0.3139, 0.1282, 0.0629], ["O", "1a", 0.3155, 0.5099, 0.4504], ["O", "1a", 0.3161, 0.7093, 0.2518], ["O", "1a", 0.3519, 0.0745, 0.8157], ["O", "1a", 0.3526, 0.7649, 0.5016], ["O", "1a", 0.7211, 0.421, 0.6607], ["O", "1a", 0.7217, 0.9216, 0.1589], ["O", "1a", 0.7408, 0.1628, 0.2525], ["O", "1a", 0.7517, 0.4217, 0.1582], ["O", "1a", 0.7531, 0.679, 0.0736], ["O", "1a", 0.7614, 0.3493, 0.4114], ["O", "1a", 0.7613, 0.4908, 0.9106], ["O", "1a", 0.8027, 0.125, 0.6356], ["O", "1a", 0.8033, 0.9387, 0.4602], ["O", "1a", 0.8042, 0.7147, 0.6832], ["O", "1a", 0.8039, 0.899, 0.859], ["O", "1a", 0.8237, 0.1895, 0.9318], ["O", "1a", 0.8256, 0.6511, 0.3857]], "relaxed_in": "r²SCAN+U (U = 2.3 eV on Co)", "starting_structure": "a calculated one from the Materials Project"}, "values": {"electron_mass_mₑ": 29, "electron_masses_by_direction_mₑ": {"along a": 11, "at 3° from [01−1]": "over 50", "at 4° from [011]": "over 50"}, "electron_density_of_states_mass_mₑ": 7.6, "effective_density_of_conduction_states_at_300_K_per_cm3": 5.3e+20, "conduction_bottom_at": "Γ", "distance_to_the_next_conduction_band_of_its_spin_eV": 0.01, "distance_to_the_conduction_bottom_of_the_other_spin_eV": 0.07, "hole_mass_mₑ": 25, "hole_masses_by_direction_mₑ": {"at 8° from c": 13, "at 8° from a": 32, "at 2° from the normal to the ac plane": "over 50"}, "hole_density_of_states_mass_mₑ": 11, "effective_density_of_valence_states_at_300_K_per_cm3": 9.6e+20, "valence_top_at": "zone-boundary point k = (0.5, 0.5, 0.5)", "distance_to_the_next_valence_band_of_its_spin_eV": 0.01, "distance_to_the_valence_top_of_the_other_spin_eV": 0.0}, "ground_state": {"method": "r²SCAN+U", "program": "dft", "energy_above_hull_meV_per_atom": 117, "magnetic_order": "ferrimagnetic"}, "notes_on_the_results": {"notes": ["The conduction band comes within 0.02 eV of its bottom at the zone-boundary point k = (0, 0.5, 0.5) too.", "Electrons, whose edge lies at Γ: 10.6 mₑ along a, 120 at 3° from [01−1] and 970 at 4° from [011], with a harmonic mean of 28.8. Their band comes within 0.02 eV of that edge at the zone-boundary point k = (0, 0.5, 0.5), where the gap counts as direct. Their density-of-states mass, that of one band with both spins which would hold as many carriers as all their valleys do, is 7.60 mₑ. At the edge's own wavevector, the next band of its spin lies 0.09 eV higher. Among the states within 0.1 eV of the edge, that vertical distance falls to about 0.01 eV. The other spin's edge lies about 0.07 eV higher.", "The valence band comes within 0.02 eV of its top at the zone-boundary point k = (0, 0.5, 0.5) too.", "Holes, whose edge lies at the zone-boundary point k = (0.5, 0.5, 0.5): 12.8 mₑ at 8° from c, 31.8 at 8° from a and 92 at 2° from the normal to the ac plane, with a harmonic mean of 24.9. Their band comes within 0.02 eV of that edge at the zone-boundary point k = (0, 0.5, 0.5), where the gap counts as direct. Their density-of-states mass, that of one band with both spins which would hold as many carriers as all their valleys do, is 11.4 mₑ. At the edge's own wavevector, the next band of its spin lies 0.11 eV lower. Among the states within 0.1 eV of the edge, that vertical distance falls to about 0.01 eV. The other spin's edge lies at about the same level.", "The gap of these bands, 1.62 eV, is well under HSE06's, 2.92, but HSE06 can overstate the gaps of such compounds, so either may be the nearer.", "The remaining notes are on the crystal's structure and ground state.", "The crystal's relaxation began in space group Cmm2 with 48 atoms in the primitive cell, and didn't keep that symmetry.", "Its opposed Co moments are equal, as in an antiferromagnet, and it counts as ferrimagnetic only because no symmetry relates their sites.", "The electrons with a U may settle in several states, and the search for others didn't end, so a lower one may have been missed."], "on_the_method": {"known_error": "We have no test on magnets or on bands as narrow as its electrons' and holes', whose masses depend strongly on the functional and the U, and whose real carriers often hop as small polarons."}}, "run_times": {"this_property": ["r²SCAN+U single point with band energies, 7 runs (48 atoms, 63 k-points, spin-polarised): from 1.7 min (bands at 46 k-points) to 15 min (bands at 160 k-points) on 16 vCPUs, summing to 40 min.", "BoltzTraP2, band interpolation and Boltzmann transport (48 atoms, 29 bands, 306 irreducible k-points): 7 s on 4 vCPUs (Intel Xeon).", "Together these used 11 vCPU-hours."]}}